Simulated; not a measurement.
{"formula": "Sr2CaPd4Sn3", "space_group": "P-4m2", "property": "Mössbauer parameters", "of": {"nucleus": "119Sn"}, "method": {"name": "r²SCAN", "program": "dft", "known_error": "In our tests its isomer shifts missed 27 measured ones by 0.12 mm/s on average, and its splittings were typically a quarter off, and too large for tin(II)."}, "notes": ["The parameters are for atoms at rest. Velocities are for the γ ray of 23.87 keV. The splitting has the sign of eQVzz, for the excited level's tabulated quadrupole moment Q of −132 mb (Stone, IAEA, INDC(NDS)-0833, 2021). A site's number counts its element's sites in the structure's order.", "The isomer shift is against CaSnO₃ or SnO₂, from the density at the nucleus by a straight line that is fitted to the measured shifts of 27 sites. How well it ranks similar crystals hasn't been tested.", "Spin–orbit coupling is left out, which can move the gradients at and beside Sn. In our tests it moved some heavy elements' by next to nothing, and Bi's in Bi₂Se₃ by over half."], "structure": {"cell": {"a": 4.655, "c": 11.114}, "sites": [["Sr", "2g", 0, 0.5, 0.2699], ["Ca", "1a", 0, 0, 0], ["Pd", "1c", 0.5, 0.5, 0.5], ["Pd", "1d", 0, 0, 0.5], ["Pd", "2g", 0, 0.5, 0.8567], ["Sn", "1b", 0.5, 0.5, 0], ["Sn", "2g", 0, 0.5, 0.6192]], "relaxed_in": "r²SCAN", "starting_structure": "a calculated one from the Alexandria database"}, "values": {"sites": {"Sn1": {"isomer_shift_mm_per_s": 1.77, "quadrupole_splitting_mm_per_s": -0.25, "Vzz_1e21_V_per_m2": 2.99, "asymmetry": 0, "Vzz_axis": "along c"}, "Sn2": {"isomer_shift_mm_per_s": 1.79, "quadrupole_splitting_mm_per_s": 0.11, "Vzz_1e21_V_per_m2": -1.26, "asymmetry": 0.18, "Vzz_axis": "along c (towards a neighbouring Pd)"}}, "mean_isomer_shift_mm_per_s": 1.79}, "ground_state": {"method": "r²SCAN", "program": "dft", "energy_above_hull_meV_per_atom": 28, "magnetic_order": "none"}, "notes_on_the_results": {"notes": ["At Sn1, a coarser mesh of k-points changes the quadrupole splitting by 0.02 mm/s.", "At Sn2, a coarser mesh of k-points changes the quadrupole splitting by 0.01 mm/s.", "By Löwdin's projections, Sn1's valence shell holds 1.38 s and 3.08 p electrons, of which the p orbital along the axis of Vzz holds 1.01 electrons, and the two across it 1.03 each on average; Sn2's valence shell holds 1.35 s and 2.87 p electrons, of which the p orbital along the axis of Vzz holds 0.95 electrons, and the two across it 0.96 each on average. These counts move charge from anions to cations, so they compare only between sites with like neighbours, and to about 0.03 electron. In our tests an imbalance of under 0.2 electron followed the gradient poorly. In a few test crystals an s electron was worth about +3.6 mm/s of shift, and a p electron −0.4."]}, "run_times": {"this_property": ["r²SCAN single point with electric field gradients (10 atoms, 1,620 k-points): 30 s on 16 vCPUs (AMD EPYC).", "r²SCAN single point with electric field gradients (10 atoms, 768 k-points): 63 s on 4 vCPUs (AMD EPYC).", "r²SCAN single point (10 atoms, 384 k-points): 44 s on 4 vCPUs (AMD EPYC).", "Together these used 15 vCPU-minutes."]}}